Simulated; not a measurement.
{"formula": "Na2SrAsH", "space_group": "P4/mmm", "property": "refractive index and optical absorption", "method": {"name": "r²SCAN by independent particles, moved to HSE06's gap, without excitons, local fields, phonons or spin–orbit coupling", "program": "dft", "known_error": "In our tests on 54 crystals with direct gaps over 1.2 eV, it missed the refractive index measured below the gap by 3% on average, while Abbe numbers were about a quarter too high, and absorption near the edge was often only half the measured."}, "notes": ["The onsets share the error of HSE06's gap. In our tests on 150 semiconductors to which it gave 1 to 4 eV, HSE06 missed the measured gap by 0.3 eV on average, and was up to about 1 eV too narrow in ionic ones."], "caution": "Some of these results are doubtful; see the notes after them.", "values": {"refractive_index_at_long_wavelengths": 2.55, "electronic_permittivity": 6.51, "refractive_index_at_589_nm": 3.25, "refractive_index_at_589_nm_by_polarisation": {"across c": 3.4, "along c": 2.93}, "birefringence_at_long_wavelengths": 0.087, "birefringence_at_589_nm": 0.475, "abbe_number": null, "onset_of_direct_absorption_at_1_per_μm_eV": 2.11, "onset_above_band_gap_eV": 1.04, "onset_of_direct_absorption_at_10_per_μm_eV": 2.43, "direct_absorption_at_589_nm_per_μm": 0, "efficiency_of_an_ideal_solar_cell_0.5_μm_thick_by_direct_absorption_percent": 8.4}, "structure": {"cell": {"a": 4.564, "c": 5.097}, "sites": [["Na", "2e", 0, 0.5, 0.5], ["Sr", "1a", 0, 0, 0], ["As", "1c", 0.5, 0.5, 0], ["H", "1b", 0, 0, 0.5]], "relaxed_in": "r²SCAN", "starting_structure": "a calculated one from the Alexandria database"}, "ground_state": {"method": "r²SCAN", "program": "dft", "energy_above_hull_meV_per_atom": 60, "magnetic_order": "none"}, "notes_on_the_results": {"notes": ["Every transition is moved up by 0.27 eV, which makes the least direct gap 2.11 eV, as in HSE06. The band gap in HSE06 is 1.07 eV, and without phonons nothing is absorbed between the two.", "The transition across r²SCAN's least direct gap, at Γ, is allowed: its Kane energy 2|p|²/m is 4.52 eV, as a mean over polarisations (6.8 across c and 0.00 along c). That is summed over the 2 transitions within about 0.03 eV of the lowest.", "Some polarisation reaches 1 per μm at 2.11 eV, and at 2.39 eV all of them do, a spread of 0.28 eV. By axis, it is first reached at 2.11 eV across c and 2.39 eV along c.", "Up to 9 eV, the mean ε₂, smoothed by 0.1 eV, has a peak of 11 at 3.5 eV.", "The mean index rises by 0.3857 from 656 to 486 nm, for an Abbe number of 5.9, which doesn't count, since the crystal absorbs at or near those wavelengths.", "Sunlight (AM1.5G) offers 44.8 mA/cm² above the band gap of 1.07 eV, of which a film 500 nm thick on a mirror, with no reflection at its front, absorbs 12.2 by direct transitions. With only the radiative loss of a perfect absorber with that gap, a film's efficiency would be 8.4%. With so indirect a gap a real film also absorbs with a phonon's help, as silicon does, and could be far more efficient.", "Spin–orbit coupling, which is left out, narrows the least direct gap by 0.10 eV, and may move the onsets by as much. The absorption at 589 nm could then be much stronger.", "The remaining notes are on the crystal's structure and ground state.", "At its size, the gap in r²SCAN is typically 20 to 40% too narrow, by our tests, and can be under half the real one."]}, "run_times": {"this_property": ["HSE06 single point with band energies (5 atoms, 216 k-points, bands at 4 k-points): 17 s on 16 vCPUs (Intel Xeon).", "r²SCAN single point with independent-particle optics (5 atoms, 288 k-points, 144-point k-mesh for the optics, 48 bands, k·p interpolation between the k-points): 28 s on 4 vCPUs (Intel Xeon).", "r²SCAN single point with independent-particle optics (5 atoms, 288 k-points, 1 k-point for the optics, 14 empty bands): 11 s on 4 vCPUs (Intel Xeon).", "Together these used 7.1 vCPU-minutes."]}}